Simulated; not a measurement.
{"formula": "NiRuIr", "space_group": "Ama2", "property": "Bader charges", "method": {"name": "r²SCAN, with Bader's analysis of the density", "program": "our DFT code", "known_error": "In our tests on over 100 crystals, our DFT code's and VASP's mean charges of an element differed by 0.01 e in the median, and by about 0.3 e at most, in perchlorates, where our DFT code's match a calculation with all the electrons."}, "notes": ["A Bader charge is not an oxidation state: in a salt it's usually smaller, and in an alloy it also counts how the atoms share the space.", "Our own script averages the atoms' charges, and gives any maximum of the density on a bond between two like atoms of a non-metal or metalloid to those atoms.", "Electrons between the atoms, as in an electride, count as an atom's unless the density has a maximum there.", "The values leave out spin–orbit coupling."], "structure": {"cell": {"a": 4.287, "b": 4.529, "c": 7.9}, "sites": [["Ni", "4b", 0.25, 0.1708, 0], ["Ru", "4b", 0.25, 0.1748, 0.3386], ["Ir", "4b", 0.25, 0.1763, 0.6636]], "relaxed_in": "r²SCAN", "starting_structure": "a calculated one from the Alexandria database"}, "values": {"mean_charges_e": {"Ni": 0.15, "Ru": 0.18, "Ir": -0.33}, "mean_basin_volumes_Å3": {"Ni": 9.9, "Ru": 13.2, "Ir": 15.3}}, "ground_state": {"method": "r²SCAN", "program": "our DFT code", "energy_above_hull_meV_per_atom": 66, "magnetic_order": "none"}, "run_times": {"this_property": ["Our DFT code, r²SCAN single point with Bader charges (6 atoms, 1,152 k-points): 43 s on 4 vCPUs (Intel Xeon)."]}}